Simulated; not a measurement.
{"material": "amorphous SiO₂/largely crystalline HfO₂ with an oxide layer of 50% Be and 50% Ga", "family": "dipole layers between amorphous silica and largely crystalline hafnia", "design": {"dopant": "Be", "codopant": "Ga", "share": 50}, "added_cations_1e14_per_cm2": {"Be": 3.63, "Ga": 3.63}, "method": "Learned potentials made this structure. NEP89 quenched the two films, and PET-MAD relaxed them, and then, with every mass set to 25 u, melted the middle of the stack at 5000 K, held it at 3200 K for 4.5 ps, cooled it to 1400 K in 9 ps and then to 100 K, and relaxed it. r²SCAN at 500 eV (PAW, Γ point, dipole correction) then relaxed it for up to 12 steps, towards 0.12 eV/Å. Atoms tagged 0 stayed where the potentials put them, and those tagged 2 moved as one body. The undoped stacks' and crystalline oxides' values were calculated beforehand in the DFT code, with the same PAW files. A threshold shift is the vacuum step of a blank, which is the same stack with a layer of HfO₂, less this stack's.", "check_against_measurements": "This method missed its check: for six elements, differences between mean shifts were 0.32 V off, where 0.25 was allowed and predicting no change gives 0.44. That supports a large change's direction, and not its size. The other quantities are unchecked. No measured shift was compared for Be. No measured shift was compared for Ga.", "limits": "There is no silicon channel, gate metal or fixed charge, and the layer was put at the interface by hand. The potentials have no explicit long-range electrostatics. PET-MAD's energies favour large dipoles more than r²SCAN's do, so it probably exaggerates differences between layers. The slab's free faces can set its gap. The melt's height is fixed by an assumed volume for each oxide, which the added thickness mostly repeats.", "note": "This is one small glass. Its step scatters from glass to glass by 0.6 to 1.2 V, depending on the layer, so only the mean of many is a prediction. A state's shares are as the DFT code divides it among the atoms, and another division would give other shares.", "zero_of_the_shifts": "The blank only adds HfO₂ to HfO₂, which should shift nothing, yet its vacuum step lies 0.26 ± 0.05 V from that of the stack with no layer, for an unknown cause. So the zero of these shifts is unsure by about that much, and those from the blank were mostly more negative than the measured ones.", "threshold_shift_of_all_cells_V": {"mean": 0.03, "standard_error": 0.076, "cells": 126, "mean_from_the_stack_with_no_layer": 0.293}, "r2SCAN": {"vacuum_step_hafnia_less_silica_eV": -2.896, "slab_gap_eV": 3.112, "highest_filled_state_shares": {"O": 0.95, "Si": 0.03, "Hf": 0.0, "Ga": 0.0, "Be": 0.02}, "lowest_empty_state_shares": {"O": 0.49, "Si": 0.0, "Hf": 0.47, "Ga": 0.03, "Be": 0.01}, "threshold_shift_V": 0.991, "largest_force_left_eV_per_angstrom": 0.104, "dopants": {"Be": {"effective_coordination_number": 3.07, "oxygen_bond_angstrom": 1.56, "share_of_its_oxygens_on_Si": 0.42, "share_of_its_oxygens_on_Hf": 0.67}, "Ga": {"effective_coordination_number": 4.15, "oxygen_bond_angstrom": 1.89, "share_of_its_oxygens_on_Si": 0.25, "share_of_its_oxygens_on_Hf": 0.81}}, "Si_O_Si_bridges": 40, "oxygens_on_one_Si": 16, "O_O_bonds": 0}, "structure_from_the_learned_potentials": {"cell_angstrom": [10.5, 10.5, 28.0], "elements": "O O O O O Si O Si O O O O Si O Si O Si O Si O O O O Si O Si Si Si O Si O O O Si O Si Si O Si Si O O Si O O Si O Si O O O O O O O Si Si O O O O Si O O O O O O Si O O Si O Hf O O O O Hf Hf O O Hf O O Hf O O Hf O Hf O O O O O Hf O Hf O O O O O O O Hf O O O Hf Hf Hf O O Hf O Hf Hf O O O Hf Hf Hf O O O O O O Hf Hf Hf O O Hf O O O O O O Hf Ga Be O O O O O Be Ga O Be Ga O Ga O Be O O", "tags": "000101110101011001100000000101101110000000101101110011000101111110111101122221211211221121212222121122221221211221121212221111222112111211111212111111111111111111", "positions_angstrom": [[1.98, 3.914, 7.869], [7.871, 2.614, 7.986], [5.545, 5.747, 6.49], [5.19, 8.559, 10.578], [4.013, 0.08, 5.91], [4.057, 9.473, 11.391], [4.741, 5.353, 10.571], [0.281, 5.853, 11.235], [9.98, 6.447, 5.109], [1.069, 4.978, 12.364], [4.756, 4.007, 8.258], [7.164, 0.821, 11.552], [0.583, 4.335, 8.598], [7.324, 9.544, 9.578], [5.289, 10.085, 15.762], [0.914, 9.46, 8.848], [7.845, 2.907, 6.371], [0.63, 7.402, 11.356], [1.991, 0.049, 9.461], [8.814, 4.104, 5.85], [8.344, 1.584, 5.536], [6.611, 7.559, 8.168], [1.002, 4.284, 5.455], [5.262, 9.753, 6.526], [1.362, 9.98, 6.334], [8.335, 0.04, 6.058], [10.143, 5.045, 5.949], [8.157, 10.372, 10.683], [5.351, 8.254, 5.903], [7.895, 4.681, 10.897], [8.997, 9.488, 11.714], [2.798, 0.661, 8.162], [4.167, 4.297, 12.782], [8.962, 4.02, 15.323], [4.603, 0.515, 11.569], [9.176, 7.733, 5.747], [5.084, 4.227, 6.689], [10.095, 8.07, 7.044], [2.203, 3.553, 6.28], [0.196, 9.522, 7.399], [6.27, 3.27, 6.121], [4.989, 9.603, 8.113], [5.777, 1.616, 11.641], [9.394, 0.018, 7.313], [9.065, 0.886, 9.807], [5.485, 4.211, 9.678], [2.123, 1.965, 5.976], [5.213, 5.31, 12.139], [6.552, 0.657, 15.792], [6.998, 4.851, 9.528], [6.756, 10.362, 6.398], [8.835, 9.25, 5.129], [5.812, 8.834, 14.914], [8.198, 7.163, 14.44], [10.26, 2.956, 8.771], [2.582, 0.539, 6.563], [6.294, 7.138, 6.62], [2.877, 9.527, 10.316], [7.734, 7.048, 5.939], [5.33, 6.622, 13.064], [8.485, 3.188, 10.653], [0.837, 3.92, 13.534], [9.142, 5.659, 11.193], [4.571, 3.156, 15.164], [1.422, 1.174, 10.459], [10.331, 5.324, 7.551], [5.548, 2.764, 10.497], [0.878, 5.19, 9.894], [8.861, 2.39, 9.282], [0.384, 2.414, 12.91], [3.7, 4.014, 5.872], [5.983, 8.764, 9.141], [8.838, 2.34, 15.143], [1.801, 7.299, 21.364], [5.299, 0.616, 22.891], [0.051, 0.93, 21.065], [5.298, 3.424, 22.829], [1.931, 7.449, 19.267], [8.802, 2.049, 21.359], [8.643, 0.904, 17.045], [2.445, 10.252, 18.624], [1.799, 0.617, 22.886], [6.461, 2.595, 15.205], [7.542, 10.332, 18.447], [5.302, 8.677, 22.837], [5.302, 7.3, 21.368], [5.485, 7.762, 19.084], [0.454, 8.431, 14.099], [3.552, 9.965, 22.463], [1.998, 9.135, 16.33], [0.053, 9.967, 22.461], [6.803, 4.77, 12.097], [3.55, 0.931, 21.071], [8.801, 5.864, 22.889], [5.296, 5.863, 22.891], [7.055, 8.708, 20.886], [3.077, 3.707, 18.723], [0.051, 6.183, 21.069], [1.511, 0.996, 17.248], [7.012, 5.573, 17.731], [1.799, 5.863, 22.884], [3.55, 6.184, 21.069], [1.797, 3.424, 22.824], [7.05, 6.184, 21.076], [1.494, 4.773, 18.491], [3.544, 3.453, 20.874], [0.048, 4.713, 22.453], [2.854, 2.653, 17.02], [0.05, 8.704, 20.883], [8.867, 4.761, 19.199], [10.438, 3.58, 18.72], [3.547, 4.713, 22.455], [5.3, 2.049, 21.362], [10.326, 2.142, 17.311], [9.976, 4.507, 14.21], [7.052, 9.966, 22.467], [5.407, 1.241, 19.332], [1.8, 2.048, 21.355], [8.87, 6.313, 17.724], [1.804, 8.675, 22.833], [8.8, 3.425, 22.828], [0.046, 3.454, 20.87], [2.284, 9.726, 14.387], [6.207, 6.959, 14.771], [1.071, 8.572, 17.996], [8.757, 7.532, 19.294], [7.049, 3.458, 20.876], [7.051, 0.934, 21.078], [8.802, 8.676, 22.841], [4.95, 4.564, 18.699], [7.4, 4.414, 15.055], [7.049, 4.714, 22.46], [7.07, 3.849, 18.771], [4.274, 9.947, 19.121], [9.506, 4.536, 16.775], [8.806, 0.618, 22.888], [9.383, 8.355, 15.343], [1.68, 2.254, 19.232], [7.807, 7.955, 16.937], [8.394, 2.087, 19.232], [1.988, 3.684, 14.608], [3.56, 8.707, 20.881], [10.398, 7.35, 16.828], [8.802, 7.303, 21.369], [7.283, 8.537, 18.703], [4.555, 3.175, 13.596], [1.31, 0.93, 15.238], [0.844, 0.023, 12.842], [4.944, 9.72, 17.326], [4.901, 6.409, 16.175], [3.401, 9.051, 12.822], [3.056, 3.208, 15.554], [5.291, 6.28, 17.885], [7.133, 2.654, 17.184], [7.052, 0.958, 19.384], [10.25, 1.134, 14.242], [10.321, 10.223, 17.715], [0.076, 8.819, 12.273], [9.168, 10.39, 15.259], [0.952, 1.283, 11.861], [3.945, 0.179, 15.094], [5.77, 2.24, 13.184]]}, "structure_after_r2SCAN": {"cell_angstrom": [10.5, 10.5, 28.0], "elements": "O O O O O Si O Si O O O O Si O Si O Si O Si O O O O Si O Si Si Si O Si O O O Si O Si Si O Si Si O O Si O O Si O Si O O O O O O O Si Si O O O O Si O O O O O O Si O O Si O Hf O O O O Hf Hf O O Hf O O Hf O O Hf O Hf O O O O O Hf O Hf O O O O O O O Hf O O O Hf Hf Hf O O Hf O Hf Hf O O O Hf Hf Hf O O O O O O Hf Hf Hf O O Hf O O O O O O Hf Ga Be O O O O O Be Ga O Be Ga O Ga O Be O O", "tags": "000101110101011001100000000101101110000000101101110011000101111110111101122221211211221121212222121122221221211221121212221111222112111211111212111111111111111111", "positions_angstrom": [[1.98, 3.914, 7.869], [7.871, 2.614, 7.986], [5.545, 5.747, 6.49], [5.193, 8.487, 10.54], [4.013, 0.08, 5.91], [4.062, 9.394, 11.328], [4.73, 5.322, 10.565], [0.302, 5.778, 11.233], [9.98, 6.447, 5.109], [1.093, 4.88, 12.347], [4.756, 4.007, 8.258], [7.154, 0.835, 11.57], [0.583, 4.335, 8.598], [7.286, 9.578, 9.566], [5.199, 9.977, 15.649], [0.914, 9.46, 8.848], [7.845, 2.907, 6.371], [0.657, 7.324, 11.332], [2.014, 0.022, 9.438], [8.814, 4.104, 5.85], [8.344, 1.584, 5.536], [6.611, 7.559, 8.168], [1.002, 4.284, 5.455], [5.262, 9.753, 6.526], [1.362, 9.98, 6.334], [8.335, 0.04, 6.058], [10.143, 5.045, 5.949], [8.124, 10.383, 10.669], [5.351, 8.254, 5.903], [7.898, 4.654, 10.888], [8.938, 9.464, 11.7], [2.798, 0.661, 8.162], [4.222, 4.453, 12.909], [8.995, 3.783, 15.224], [4.598, 0.439, 11.497], [9.176, 7.733, 5.747], [5.084, 4.227, 6.689], [10.095, 8.07, 7.044], [2.203, 3.553, 6.28], [0.196, 9.522, 7.399], [6.27, 3.27, 6.121], [4.989, 9.603, 8.113], [5.73, 1.578, 11.586], [9.394, 0.018, 7.313], [9.067, 0.88, 9.818], [5.483, 4.195, 9.667], [2.123, 1.965, 5.976], [5.248, 5.36, 12.109], [6.467, 0.539, 15.696], [6.996, 4.843, 9.532], [6.756, 10.362, 6.398], [8.835, 9.25, 5.129], [5.778, 8.778, 14.776], [8.221, 7.056, 14.241], [10.26, 2.956, 8.771], [2.582, 0.539, 6.563], [6.294, 7.138, 6.62], [2.871, 9.457, 10.274], [7.734, 7.048, 5.939], [5.426, 6.738, 12.912], [8.472, 3.161, 10.65], [0.882, 3.733, 13.433], [9.166, 5.602, 11.21], [4.577, 3.061, 15.188], [1.475, 1.159, 10.431], [10.331, 5.324, 7.551], [5.521, 2.737, 10.466], [0.916, 5.16, 9.896], [8.864, 2.382, 9.269], [0.323, 2.282, 12.8], [3.7, 4.014, 5.872], [5.978, 8.753, 9.116], [8.825, 2.129, 14.982], [1.676, 6.936, 21.219], [5.174, 0.253, 22.746], [-0.074, 0.566, 20.92], [5.173, 3.06, 22.684], [1.811, 7.111, 19.131], [8.677, 1.686, 21.214], [8.526, 0.632, 16.903], [2.356, 9.913, 18.516], [1.674, 0.253, 22.741], [6.439, 2.47, 15.061], [7.427, 10.011, 18.29], [5.178, 8.313, 22.692], [5.177, 6.937, 21.223], [5.352, 7.471, 18.917], [0.431, 8.298, 13.983], [3.427, 9.602, 22.318], [1.946, 8.89, 16.206], [-0.072, 9.604, 22.316], [6.809, 4.747, 12.091], [3.426, 0.567, 20.926], [8.677, 5.5, 22.744], [5.172, 5.499, 22.746], [6.93, 8.345, 20.741], [2.99, 3.359, 18.59], [-0.074, 5.819, 20.924], [1.409, 0.67, 17.137], [6.9, 5.277, 17.623], [1.675, 5.5, 22.739], [3.426, 5.82, 20.924], [1.672, 3.06, 22.679], [6.926, 5.821, 20.931], [1.429, 4.439, 18.382], [3.42, 3.09, 20.729], [-0.076, 4.349, 22.308], [2.766, 2.311, 16.89], [-0.074, 8.34, 20.738], [8.758, 4.448, 19.074], [10.343, 3.284, 18.578], [3.422, 4.35, 22.31], [5.175, 1.685, 21.217], [10.217, 1.813, 17.219], [10.097, 4.329, 14.233], [6.927, 9.603, 22.322], [5.3, 0.932, 19.19], [1.675, 1.685, 21.21], [8.757, 6.011, 17.572], [1.679, 8.311, 22.688], [8.675, 3.061, 22.682], [-0.079, 3.091, 20.725], [2.223, 9.549, 14.272], [6.24, 6.928, 14.663], [0.997, 8.252, 17.843], [8.61, 7.207, 19.144], [6.924, 3.094, 20.731], [6.926, 0.571, 20.932], [8.678, 8.312, 22.696], [4.828, 4.271, 18.544], [7.46, 4.247, 14.967], [6.924, 4.35, 22.315], [6.962, 3.554, 18.656], [4.185, 9.595, 18.978], [9.499, 4.239, 16.713], [8.681, 0.254, 22.743], [9.397, 8.159, 15.222], [1.579, 1.91, 19.094], [7.67, 7.622, 16.744], [8.252, 1.734, 19.117], [2.101, 3.356, 14.394], [3.435, 8.343, 20.736], [10.306, 7.049, 16.702], [8.677, 6.939, 21.224], [7.151, 8.217, 18.504], [4.483, 3.223, 13.603], [1.188, 0.697, 15.143], [0.806, -0.098, 12.734], [4.863, 9.504, 17.186], [4.885, 6.274, 15.984], [3.401, 8.96, 12.756], [3.052, 2.888, 15.464], [5.178, 5.977, 17.688], [7.156, 2.452, 17.043], [6.942, 0.634, 19.243], [10.169, 0.947, 14.098], [10.207, 9.863, 17.535], [0.014, 8.738, 12.156], [9.062, 10.177, 15.12], [0.93, 1.187, 11.79], [3.838, 0.081, 15.036], [5.636, 2.219, 13.116]]}, "run_times": ["melt and quench of 2 cells with the learned potential PET-MAD, 64 runs (162 atoms): 2,162 to 5,181 s each on 4 vCPUs (AMD EPYC, Intel Xeon).", "r²SCAN relaxation, 127 runs (162 atoms): 99 to 544 s each on 16 vCPUs (AMD EPYC, Intel Xeon).", "HSE06 single point, 4 runs (162 atoms): 390 to 727 s each on 16 vCPUs (AMD EPYC, Intel Xeon)."]}